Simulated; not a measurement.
{"formula": "VSi2", "space_group": "P6_422", "property": "sound speeds, the Debye temperature, and rough estimates of the thermal conductivity", "method": {"name": "Christoffel's equation for sound, starting from the crystal as relaxed in revPBE", "program": "dft", "run_in": "revPBE", "by_quantity": ["Debye temperature, longitudinal speed of sound, transverse speed of sound: revPBE, from the elastic constants"], "in_general": "The elastic constants, from strained cells in the ground state's own method, give the speeds and the Debye temperature. Cahill's model gives the conductivity of a glass, and Slack's formula a rough one for the crystal, with no scattering calculated and the anharmonicity guessed from Poisson's ratio. In our test on 51 measured crystals, with r²SCAN's elastic constants, Slack's was typically off by a factor of 2.6, either way. The ground state's own program gives the stresses. Our own scripts fit the elastic constants to them, and apply the published formulas."}, "structure": {"cell": {"a": 4.586, "c": 6.39}, "sites": [["V", "3c", 0.5, 0, 0], ["Si", "6i", 0.1627, 0.3254, 0]], "relaxed_in": "revPBE", "starting_structure": "a measured one from the Crystallography Open Database"}, "values": {"longitudinal_sound_speed_of_a_polycrystal_in_km/s": 8.88, "shear_sound_speed_of_a_polycrystal_in_km/s": 5.61, "Debye_mean_of_the_sound_speeds_in_km/s": 6.16, "highest_sound_speed_in_any_direction_in_km/s": 9.62, "lowest_sound_speed_in_any_direction_in_km/s": 5.34, "acoustic_impedance_of_a_polycrystal_in_MRayl": 40.7, "Debye_temperature_from_the_elastic_constants_in_K": 782, "least_lattice_thermal_conductivity_at_300_K_by_Cahill's_model_in_W/(m_K)": 1.45, "lattice_thermal_conductivity_at_300_K_by_Slack's_formula_in_W/(m_K)": null}, "notes_on_the_results": {"notes": ["Sound, from the elastic constants by the DFT code's revPBE: in a polycrystal 8.88 km/s lengthwise and 5.61 in shear, from a bulk modulus of 170 GPa, a shear modulus of 144 GPa and a density of 4.59 g/cm³. Its acoustic impedance is 40.7 MRayl.", "The three waves' speeds in km/s are 8.80, 5.72 and 5.34 along a; 9.62, 5.34 and 5.34 along c. Over all directions they range from 5.34 to 9.62.", "Debye temperature: 782 K, from a mean speed of 6.16 km/s, which is over the single crystal's directions and weights the slowest waves most.", "Cahill's model gives 1.45 W/(m K) at 300 K for the conductivity that its lattice would have as a glass, which is roughly the least that it could have.", "In revPBE it is a metal, whose electrons carry and scatter heat, so Slack's estimate is left out."]}, "run_times": {"this_calculation": ["revPBE relaxation in a fixed cell for the elastic constants, 4 runs (9 atoms, 2,475 k-points): from 6 s (1 step) to 1.9 min (5 steps) on 16 vCPUs, summing to 3.1 min."]}}